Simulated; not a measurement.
{"formula": "La2Au2Sb", "space_group": "P4/mbm", "property": "Mössbauer parameters", "of": {"nucleus": "121Sb"}, "method": {"name": "r²SCAN+rVV10", "program": "dft", "known_error": "In our tests its isomer shifts missed 16 measured ones by 0.5 mm/s on average, and its quadrupole couplings missed 83 measured ones of various elements, three of them Sb's, by 10% in the median."}, "notes": ["The parameters are for atoms at rest. Velocities are for the γ ray of 37.13 keV. The coupling is eQVzz, for the ground level's tabulated quadrupole moment Q of −543 mb (Stone, IAEA, INDC(NDS)-0833, 2021).", "The isomer shift is against InSb, from the density at the nucleus by a straight line that is fitted to the measured shifts of 16 sites. In our tests that line put InSb itself at +0.47 mm/s, and not at zero. How well it ranks similar crystals hasn't been tested.", "Spin–orbit coupling is left out, which can move the gradients at and beside Au and Sb. In our tests it moved some heavy elements' by next to nothing, and Bi's in Bi₂Se₃ by over half."], "values": {"sites": {"Sb": {"isomer_shift_mm_per_s": -0.08, "quadrupole_coupling_mm_per_s": 11.28, "Vzz_1e21_V_per_m2": -25.7, "asymmetry": 0, "Vzz_axis": "along c"}}}, "structure": {"cell": {"a": 7.947, "c": 4.184}, "sites": [["La", "4g", 0.1762, 0.6762, 0], ["Au", "4h", 0.3762, 0.8762, 0.5], ["Sb", "2b", 0, 0, 0.5]], "relaxed_in": "r²SCAN+rVV10", "starting_structure": "a calculated one from the Alexandria database"}, "ground_state": {"method": "r²SCAN+rVV10", "program": "dft", "energy_above_hull_meV_per_atom": 129, "magnetic_order": "none"}, "notes_on_the_results": {"notes": ["By Löwdin's projections, Sb's valence shell holds 1.67 s and 3.76 p electrons, of which the p orbital along the axis of Vzz holds 1.37 electrons, and the two across it 1.20 each on average. These counts move charge from anions to cations, so they compare only between sites with like neighbours, and to about 0.03 electron. In our tests an imbalance of under 0.2 electron followed the gradient poorly. In a few test crystals an s electron was worth about −19 mm/s of shift, and a p electron +1."]}, "run_times": {"this_property": ["r²SCAN+rVV10 single point with electric field gradients, 2 runs (10 atoms): 12 s (704 k-points) and 37 s (1,536 k-points) on 16 vCPUs.", "r²SCAN+rVV10 single point (10 atoms, 350 k-points): 60 s on 4 vCPUs (Intel Xeon).", "Together these used 17 vCPU-minutes."]}}